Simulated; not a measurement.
{"formula": "ScMg", "space_group": "Pm-3m", "property": "a calculation that gave no result", "of": {"calculation": "a search for hops in a learned potential", "settings": {"ion": "Mg", "by": "interstitial"}}, "method": {"name": "a search for hops in a learned potential, for the crystal as relaxed in r²SCAN", "program": "UPET 0.3.1, and the DFT code"}, "caution": "The crystal's structure or ground state is in some doubt; see the notes after the results.", "structure": {"cell": {"a": 3.598}, "sites": [["Sc", "1a", 0, 0, 0], ["Mg", "1b", 0.5, 0.5, 0.5]], "relaxed_in": "r²SCAN", "starting_structure": "a calculated one from the Materials Project"}, "ground_state": {"method": "r²SCAN", "program": "dft", "energy_above_hull_meV_per_atom": 0, "magnetic_order": "antiferromagnetic", "kind_of_order_is_decided_in_this_method": false}, "notes_on_the_results": {"notes": ["No barrier is given for interstitial Mg in all three directions, since the search in the learned potential failed to reach the saddle of a hop that may decide the barrier. So DFT had no sound path to calculate. The search ran in the learned potential PET-OMat, in a supercell of 64 atoms that repeats every 12.5 Å, with the crystal's lattice held. The interstitial and its saddles were then relaxed again in a cell of 256 atoms (20.4 Å), whose energies are given. The interstitial can rest in several forms. Form A is a pair of Mg atoms 2.43 Å apart that share one Mg site. Form B, which is 0.09 eV higher, is at (0.00, 0.26, 0.50), with 2 Mg at 2.53 Å and 2 Sc at 2.63 Å. Energies are counted from the interstitial's lowest form. The interstitial's lowest hop is one from form A to form B, in which 2 atoms move together, by 1.21 and 0.91 Å, with its saddle at 0.19 eV. Of 6 candidate hops, 3 were followed to a saddle, and 2 of those proved to be several hops in a row. Halfway along, and roughly relaxed by the potential in the smaller cell, one hop whose saddle wasn't reached lies at 0.14 eV. The search broke down there, so that is no result. Every barrier, place, length and energy here, but the perfect crystal's, comes from structures that the learned potential relaxed and DFT didn't. Fixed settings of the search for hops, unless a run says otherwise: BFGS relaxes the defect's forms to 0.015 eV/Å or for 150 steps, whichever comes first. Each hop is first relaxed halfway along, in up to 5 of the roomiest ways past the atoms in between. Only hops that may bear on a barrier, and a few more, get a band, by one of those ways. Another way gets one only if its middle lies below that band's top, so a lower way can be missed. A band starts with 5 to 9 images between its ends, and has springs of 1 eV/Å² and the improved tangent. FIRE moves it to 0.3 eV/Å or for 25 steps, and then, with its top image climbing and looser limits for the others, to 0.04 eV/Å or for 80 steps. A band that passes a resting place is split there. A top image that hasn't settled is then moved on its own, by BFGS. A hop is given up if its ends relax to other places, if over 0.12 eV/Å is left on its top image, or if an atom jumps over 2.2 Å between images. In a larger cell BFGS relaxes each form and saddle to 0.01 eV/Å or for 110 steps, with a saddle kept from moving along its unstable mode, or along its band if none is found. It counts as lost there if its fastest atom's distance to one of its 4 nearest neighbours changes by over 0.3 Å. Any band still running 120 minutes into the search is stopped, and so is any relaxation at 180 minutes. Fixed settings of the denser bands in PET-OMat: up to 12 hops that still have no saddle, and may decide the easiest path or the barrier that was asked for, get such bands from two starts, and keep the lower. Those have 7 to 35 images between their ends, whatever number the run has set, and springs of 5 eV/Å². FIRE moves them whole for up to 250 steps, and only then do their top images climb, by BFGS. They are given up 220 minutes into the search, and in this potential the search's other two limits on time are 180 minutes longer than usual. In the supercell the potential has 0.10 eV for the saddle that limits its own easiest path, and on the same structures, with no atom moved, a second potential, MACE-MPA-0, has 0.06 eV.", "The remaining notes are on the crystal's structure and ground state.", "The magnetic order is undecided, since the lowest states are too close to rank with confidence. DFT often gives a metal weak moments that the real one lacks, so this one's may not be real.", "In its magnetic order, a distortion strains the crystal by up to 0.8%, which is averaged out in the structure that is given."]}, "run_times": {"this_calculation": ["The learned potential PET-OMat, relaxations and nudged elastic bands for an interstitial's hops, then single points of the smaller cell in MACE-MPA-0 (65 atoms, at least 3 paths, minima and saddles relaxed again with 257 atoms): 2.4 min on 16 vCPUs (AMD EPYC)."]}}